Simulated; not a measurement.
{"formula": "Cu2ZnSiSe4", "space_group": "Pmn2_1", "property": "point defect", "of": {"defect": "Zn vacancy"}, "method": {"name": "HSE06 supercell at one k-point, with the atoms relaxed from where r²SCAN left them after a search in PBEsol, and corrected for its size, with r²SCAN's changes of energy in a larger supercell of 160 atoms", "program": "VASP 6.6.1, with our DFT code for the band gap and the permittivities, and pydefect 0.10.1 for the correction", "known_error": "This sort of defect wasn't checked systematically, but donors' levels deeper than 0.1 eV were 0.3 eV from measured ones on average, and anion vacancies' 0.5 eV; those tests had no larger supercell and no relaxation in the hybrid."}, "notes": ["Charges from +2 to −2 were calculated, in a supercell of 64 atoms whose images lie 12.1 Å apart. There, at one mean-value k-point, away from Γ, VASP relaxed 20 defect structures with PBEsol, and then, with r²SCAN, the best at each charge that the defect held. A relaxation stops, often at its first step in the second functional, once it is predicted to gain under 4 meV more in the first or 8 meV in the second, and that gain is counted. One that runs out of steps may have up to 50 meV left. The size correction (after Kumagai and Oba) uses a static permittivity of 9.5 to 10.4 by axis.", "At a charge of 0 or above, the vacancy's holes can bond the anions around it in many ways. So further starting structures brought those anions together, or moved one towards the empty site. The most promising new structures, if any, were also relaxed in r²SCAN, and count where it finds them clearly lower. A still lower one isn't ruled out.", "The remaining notes are on the crystal's structure and ground state.", "r²SCAN puts Cu's and Ag's filled d levels too high, so such a compound's gap is typically 0.6 to 1.1 eV too narrow, and can close."], "caution": "Some of these results are doubtful; see the notes after them.", "structure": {"cell": {"a": 7.738, "b": 6.772, "c": 6.452}, "sites": [["Cu", "4b", 0.2478, 0.1732, 0], ["Zn", "2a", 0, 0.3484, 0.4898], ["Si", "2a", 0, 0.6687, 0.9899], ["Se", "2a", 0, 0.3493, 0.8726], ["Se", "2a", 0, 0.6813, 0.3471], ["Se", "4b", 0.2399, 0.8369, 0.8703]], "relaxed_in": "r²SCAN", "starting_structure": "a calculated one from the Materials Project"}, "values": {"host_band_gap_eV": 1.75, "stable_charges": [0, -1, -2], "further_charges_may_be_stable": true, "transition_levels": [{"charges": "0/-1", "above_valence_band_eV": null, "below_conduction_band_eV": null}, {"charges": "-1/-2", "above_valence_band_eV": null, "below_conduction_band_eV": null}]}, "ground_state": {"method": "r²SCAN", "program": "our DFT code", "energy_above_hull_meV_per_atom": 4, "magnetic_order": "none"}, "notes_on_the_results": {"notes": ["VASP then relaxed the perfect cell and three of the defect's structures in HSE06, on the same lattice. The perfect cell's atoms moved by up to 0.02 Å, which gained 0.09 eV, and the defect's structures were given the same moves beforehand. The valence-band top is the perfect cell's highest level, moved by r²SCAN's step from its k-point to the true top. The gap of 1.75 eV is HSE06's by our DFT code on r²SCAN's structure, plus the 0.07 eV by which relaxing widened it at the cell's k-point.", "A carrier is widely spread in the hybrid. In so small a cell its exchange with itself and the size correction then make its level too deep, so that isn't settled. In our tests such acceptors came out 0.15 to 0.35 eV deeper than measured.", "With r²SCAN, VASP also relaxed the states that are stable or nearly so in a larger supercell, of 160 atoms whose images lie 15.5 Å apart, and corrected them likewise. That changed their energies by +0.03 eV at −2. HSE06 wasn't run in that cell, and its energies at those charges are given the same changes.", "As the Fermi level rises through the gap, the defect's charge goes from 0 to −1, then −2. (0/−1) isn't settled: at a charge of 0, a further hole may well be held like the one before it, but this method can't show by how much. (−1/−2) isn't settled, and came out 0.51 eV above the valence-band top and 1.24 eV below the conduction-band bottom. It isn't known whether the defect can turn positive.", "Counting from the valence-band top, the study from r²SCAN's energies, in HSE06's gap of 1.68 eV on r²SCAN's structure, has (0/−1) not settled; (−1/−2) not settled. Not all of that study's levels are settled.", "At a charge of −2, its 4 nearest Se (at first 2.43 to 2.49 Å away) move about 0.15 Å inwards. At a charge of −1, with one unpaired electron, its 4 nearest Se (at first 2.43 to 2.49 Å away) move about 0.15 Å inwards.", "The defect's own relaxation in HSE06 gained 0.07 eV at 0, 0.01 eV at −1 and 0.01 eV at −2. At a charge of −1 a carrier has a wide orbital, which in so small a cell gains up to 0.10 eV too much by exchange with itself, so it may be bound that much less.", "The following capture's numbers are only for information, and aren't settled, since its level isn't. At a charge of −1 the defect can capture an electron from the conduction-band bottom, which frees 1.24 eV. The atoms then move, by 0.6 amu^½ Å in mass-weighted distance, and give 0.05 eV to phonons, so the emission peaks at 1.18 eV. Of that relaxation, 0.04 eV is the correction for the cell's size, mostly for the ions' polarisation beyond it. The motion and its forces are only those within the cell. They relax too little within the cell for the phonons' energy to be told from noise, but by a classical estimate the band is 0.13 eV wide at half its height at 300 K. As it came, that energy is 33 meV, for a Huang–Rhys factor of 1.7, which is only for information. The two states' parabolas cross 6.4 eV up, which is the classical barrier to capture without light. Any error in HSE06's gap passes into these energies.", "These further numbers aren't settled. By HSE06's own states, at 0, −1 and −2, (0/−1) lies 2.19 eV inside the valence band. The energy of so spread a hole depends on the cell. At its one k-point, the perfect crystal's highest filled level lies 0.14 eV below the valence-band top, and the hole gains up to 0.10 eV by exchange with itself.", "The study in r²SCAN has these doubts, which the hybrid hasn't tested. With the Fermi level at the conduction-band bottom, Cu on Zn's site and a distant vacancy of Cu together cost 0.6 eV less, so there this vacancy may turn into such a pair.", "Another form of this crystal is 4 meV per atom lower, so this one may be unstable to a distortion that this supercell can't hold."]}, "run_times": {"this_property": ["Our DFT code, r²SCAN single point (16 atoms, 36 k-points): 20 s on 4 vCPUs (AMD EPYC).", "Our DFT code, HSE06 single point with band energies (16 atoms, 54 k-points, bands at 3 k-points): 4.3 min on 16 vCPUs (AMD EPYC).", "Our DFT code, r²SCAN single point with band energies (16 atoms, 54 k-points, bands at 4 k-points): 31 s on 4 vCPUs (Intel Xeon).", "Our DFT code, r²SCAN DFPT Γ-point phonons, permittivity and Born charges with their ground state (16 atoms, 72 k-points, further k-points of its own for the field's response): 24 min on 4 vCPUs (Intel Xeon Platinum 8259CL).", "pydefect, finite-size charge corrections, 17 runs: 2 to 3 s each on 4 vCPUs, summing to 36 s.", "Its runs, timed or not, include those on the perfect crystal, and the semilocal search for the defect's structures."]}}